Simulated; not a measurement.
{"series": "Al between the atoms in InP, at each charge, as a scatterer of heat", "what_changes": "the charge", "about": "These values are gathered from the members' own records, and the series may have further members that aren't given here. A pair of members is compared in the methods that have both. The methods disagree on it if two put it in opposite orders, each by more than any stated margin, and it's otherwise too close to tell if one is within that margin. Signs are counted likewise. A percentage is null where the mean size is within the margin. Agreement between methods doesn't show that they're right.", "quantities": [{"quantity": "the thermal resistivity that 1e20 defects per cm³ add at 300 K, in m K/kW", "methods_and_checks": ["Each value is from VASP's force constants in that method, our T-matrix for one defect, and phono3py's Boltzmann equation, with our own sum over the three lowest branches. HSE06 and PBEsol take part of their force constants from r²SCAN, so the three aren't independent. Scattering by free carriers is left out, and for dopants that give them the measured added resistivity is typically four times r²SCAN's. For other impurities r²SCAN's is typically off by a factor of 1.6, either way. Both missed our pass mark of 1.5. Defects nearly always lower the conductivity, so the tally of signs says little here."], "members": [{"member": "a charge of +3", "r²SCAN": 26.6, "HSE06": 26.5, "PBEsol": 28.5}, {"member": "a charge of +2", "r²SCAN": 21.8, "HSE06": 19.8, "PBEsol": 22.8}], "agreement": {"all methods": {"on_each_member's_sign": {"agree": 2, "disagree": 0}, "on_each_pair's_order": {"agree": 1, "disagree": 0}}, "HSE06 against r²SCAN": {"on_each_member's_sign": {"agree": 2, "disagree": 0}, "on_each_pair's_order": {"agree": 1, "disagree": 0}, "mean_difference": -1.05, "mean_absolute_difference_as_percent_of_the_mean_size": 4.3, "mean_absolute_difference_in_changes_between_members_as_percent_of_their_mean_size": 39.6}, "PBEsol against r²SCAN": {"on_each_member's_sign": {"agree": 2, "disagree": 0}, "on_each_pair's_order": {"agree": 1, "disagree": 0}, "mean_difference": 1.45, "mean_absolute_difference_as_percent_of_the_mean_size": 6.0, "mean_absolute_difference_in_changes_between_members_as_percent_of_their_mean_size": 18.7}}}, {"quantity": "the fall in the conductivity, as a mean over directions, at 300 K with 1e20 defects per cm³, in per cent", "methods_and_checks": ["Each value is from VASP's force constants in that method, our T-matrix for one defect, and phono3py's Boltzmann equation, with our own sum over the three lowest branches. HSE06 and PBEsol take part of their force constants from r²SCAN, so the three aren't independent. Scattering by free carriers is left out, and for dopants that give them the measured added resistivity is typically four times r²SCAN's. For other impurities r²SCAN's is typically off by a factor of 1.6, either way. Both missed our pass mark of 1.5. Defects nearly always lower the conductivity, so the tally of signs says little here."], "members": [{"member": "a charge of +3", "r²SCAN": 62.8, "HSE06": 65.0, "PBEsol": 59.9}, {"member": "a charge of +2", "r²SCAN": 58.0, "HSE06": 58.1, "PBEsol": 54.4}], "agreement": {"margin": 1.0, "all methods": {"on_each_member's_sign": {"agree": 2, "disagree": 0}, "on_each_pair's_order": {"agree": 1, "disagree": 0}}, "HSE06 against r²SCAN": {"on_each_member's_sign": {"agree": 2, "disagree": 0}, "on_each_pair's_order": {"agree": 1, "disagree": 0}, "mean_difference": 1.15, "mean_absolute_difference_as_percent_of_the_mean_size": 1.9, "mean_absolute_difference_in_changes_between_members_as_percent_of_their_mean_size": 43.8}, "PBEsol against r²SCAN": {"on_each_member's_sign": {"agree": 2, "disagree": 0}, "on_each_pair's_order": {"agree": 1, "disagree": 0}, "mean_difference": -3.25, "mean_absolute_difference_as_percent_of_the_mean_size": 5.4, "mean_absolute_difference_in_changes_between_members_as_percent_of_their_mean_size": 14.6}}}]}